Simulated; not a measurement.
{"formula": "Y4AuCSb", "space_group": "Cmcm", "property": "relaxed structure and formation energy", "method": {"name": "r²SCAN", "program": "our DFT code", "known_error": "On alloys and other crystals with few anions or none in our tests, it missed measured formation enthalpies by 0.05 eV per atom and volumes by 1.5% on average. Its competing phases and elements may have used any of our builds. Put on one zero, their energies agreed within 0.13 meV per atom in nine of ten, but about one magnetic run in fifty ended in another state."}, "notes": ["A learned potential took the relaxation's first steps, and DFT finished it. No distortion of lower symmetry was looked for, except any that an order of spins or orbitals brings, so the crystal may be unstable against one.", "The values with spin–orbit coupling rest on a further run, with no atom moved. All the others leave it out. In our tests on six compounds, our DFT code and VASP differed by 0.01 eV per atom on average in the coupling's effect on the formation energy.", "The hull is built from a list of measured and predicted phases of these elements, in the same method. Most of those were relaxed by a learned potential and then loosely by DFT, which in a few left the potential's cell as it was.", "In our tests the cohesive energies of 22 transition metals missed by 0.4 eV per atom on average, and a compound carries its elements' errors in proportion.", "The states at the Fermi level are averaged over about 0.1 eV.", "A label such as Y1 counts that element's sites, in the structure's order.", "Our list of phases has no other structure of this formula, so none was compared."], "structure": {"cell": {"a": 6.823, "b": 15.056, "c": 6.78}, "sites": [["Y", "4c", 0, 0.0745, 0.25], ["Y", "4c", 0, 0.4105, 0.25], ["Y", "8d", 0.25, 0.25, 0], ["Au", "4c", 0, 0.8822, 0.25], ["C", "4c", 0, 0.2501, 0.25], ["Sb", "4c", 0, 0.6126, 0.25]], "relaxed_in": "r²SCAN", "before_relaxation": {"source": "a calculated one from the Alexandria database", "space_group": "Cmcm", "cell": {"a": 6.84, "b": 15.15, "c": 6.802}, "sites": [["Y", "4c", 0, 0.0762, 0.25], ["Y", "4c", 0, 0.4105, 0.25], ["Y", "8d", 0.25, 0.25, 0], ["Au", "4c", 0, 0.8824, 0.25], ["C", "4c", 0, 0.2499, 0.25], ["Sb", "4c", 0, 0.6124, 0.25]]}}, "values": {"formation_energy_eV_per_atom": -0.829, "energy_above_hull_meV_per_atom": 40, "cohesive_energy_eV_per_atom": 5.12, "band_gap_eV": 0.0, "states_at_fermi_level_per_eV_per_atom": 0.3, "unenhanced_sommerfeld_coefficient_mJ_per_K2_per_mol_of_atoms": 0.7, "density_g_per_cm3": 6.55, "volume_Å3_per_atom": 24.87, "magnetic_order": "none", "formation_energy_with_spin_orbit_eV_per_atom": -0.841, "band_gap_with_spin_orbit_eV": 0.0, "states_at_fermi_level_with_spin_orbit_per_eV_per_atom": 0.3, "dimensions_of_bonding": 3, "is_polar": false, "nearest_neighbours_Å": {"Y–C": 2.4, "Y–Au": 2.89, "Y–Sb": 3.04}, "neighbours": {"Y1": "1 C at 2.64 Å, 3 Au (1 at 2.89 and 2 at 3.45 Å), 2 Sb at 3.46 Å and 4 Y at 3.57 Å", "Y2": "1 C at 2.41 Å, 3 Sb (1 at 3.04 and 2 at 3.41 Å), 4 Y at 3.41 Å and 2 Au at 3.44 Å", "Y3": "2 C at 2.40 Å (180° apart), 2 Au at 3.12 Å, 2 Sb at 3.17 Å and 8 Y (2 at 3.39, 4 at 3.41 and 2 at 3.57 Å)", "Au": "9 Y at 2.89 to 3.45 Å", "C": "6 Y (4 at 2.40, 1 at 2.41 and 1 at 2.64 Å) [CY₆ octahedron]", "Sb": "9 Y at 3.04 to 3.46 Å"}, "lowest_mixture_of_other_formulas": [{"formula": "Y3CSb", "space_group": "Cmcm", "share_of_atoms": 0.714, "formation_energy_eV_per_atom": -0.834, "structure_is_from": "OQMD"}, {"formula": "YAu", "space_group": "Cmcm", "share_of_atoms": 0.286, "formation_energy_eV_per_atom": -0.957, "structure_is_from": "the Materials Project"}], "energy_above_that_mixture_meV_per_atom": 40}, "notes_on_the_results": {"notes": ["The formation energy is relative to hcp Y (ferromagnetic in r²SCAN, unlike the real metal; the moments lower that metal by about 40 meV per Y atom), fcc Au, graphite and rhombohedral Sb.", "No lower state came from starting with parallel spins.", "It has no gap, as the valence and conduction bands overlap, by at least 0.39 eV.", "With spin–orbit coupling it has no gap, as the valence and conduction bands overlap by at least 0.28 eV. Without it there is none, as they overlap by at least 0.39 eV. The two overlaps come from different k-points, so a change in them needn't all be the coupling's."]}, "run_times": {"relaxation_and_ground_state": ["The learned potential PET-MAD, first guess at the structure, which DFT may not use (14 atoms): 13 s on 4 vCPUs (AMD EPYC).", "Our DFT code, r²SCAN single point, 4 runs (14 atoms): from 15 s (90 k-points, light settings) to 33 s (90 k-points, spin-polarised, light settings) on 4 vCPUs (AMD EPYC), summing to 1.7 min.", "Our DFT code, r²SCAN single point (14 atoms, 256 k-points): 10 s on 16 vCPUs (AMD EPYC).", "Our DFT code, r²SCAN relaxation (14 atoms, 120 k-points, 5 steps): 15 s on 16 vCPUs (AMD EPYC).", "Our DFT code, r²SCAN single point with band energies, 2 runs (14 atoms, 128 k-points): 14 s (bands at 127 k-points) and 25 s (bands at 372 k-points) on 16 vCPUs (AMD EPYC).", "Our DFT code, r²SCAN single point with band energies, 2 runs (14 atoms, 128 k-points, bands at 17 k-points): 24 to 27 s each on 4 vCPUs (AMD EPYC).", "Our DFT code, r²SCAN single point with density of states (14 atoms, 75 k-points, 600-point k-mesh for the density of states): 14 s on 16 vCPUs (AMD EPYC).", "Our DFT code, r²SCAN+SOC single point with density of states (14 atoms, 75 k-points, 600-point k-mesh for the density of states): 72 s on 16 vCPUs (Intel Xeon).", "Our DFT code, r²SCAN+SOC single point with band energies (14 atoms, 75 k-points, bands at 14 k-points): 16 s on 16 vCPUs (AMD EPYC).", "Together these used 55 vCPU-minutes."]}}